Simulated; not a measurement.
{"material": "amorphous SiO₂/largely crystalline HfO₂ with an oxide layer of 75% Ba and 25% Y", "family": "dipole layers between amorphous silica and largely crystalline hafnia", "design": {"dopant": "Ba", "codopant": "Y", "share": 25}, "added_cations_1e14_per_cm2": {"Ba": 5.44, "Y": 1.81}, "method": "Learned potentials made this structure. NEP89 quenched the two films, and PET-MAD relaxed them, and then, with every mass set to 25 u, melted the middle of the stack at 5000 K, held it at 3200 K for 4.5 ps, cooled it to 1400 K in 9 ps and then to 100 K, and relaxed it. r²SCAN at 500 eV (PAW, Γ point, dipole correction) then relaxed it for up to 12 steps, towards 0.12 eV/Å. Atoms tagged 0 stayed where the potentials put them, and those tagged 2 moved as one body. The undoped stacks' and crystalline oxides' values were calculated beforehand in the DFT code, with the same PAW files. A threshold shift is the vacuum step of a blank, which is the same stack with a layer of HfO₂, less this stack's.", "check_against_measurements": "This method missed its check: for six elements, differences between mean shifts were 0.32 V off, where 0.25 was allowed and predicting no change gives 0.44. That supports a large change's direction, and not its size. The other quantities are unchecked. No measured shift was compared for Ba. Measured with Y alone, in other stacks: −0.14 V for 0.1 nm of its oxide, and −0.22 V for 0.7 nm (Zheng et al., IEEE Transactions on Electron Devices, 2022).", "limits": "There is no silicon channel, gate metal or fixed charge, and the layer was put at the interface by hand. The potentials have no explicit long-range electrostatics. PET-MAD's energies favour large dipoles more than r²SCAN's do, so it probably exaggerates differences between layers. The slab's free faces can set its gap. The melt's height is fixed by an assumed volume for each oxide, which the added thickness mostly repeats.", "note": "This is one small glass. Its step scatters from glass to glass by 0.6 to 1.2 V, depending on the layer, so only the mean of many is a prediction. A state's shares are as the DFT code divides it among the atoms, and another division would give other shares.", "zero_of_the_shifts": "The blank only adds HfO₂ to HfO₂, which should shift nothing, yet its vacuum step lies 0.26 ± 0.05 V from that of the stack with no layer, for an unknown cause. So the zero of these shifts is unsure by about that much, and those from the blank were mostly more negative than the measured ones.", "threshold_shift_of_all_cells_V": {"mean": -1.22, "standard_error": 0.086, "cells": 128, "mean_from_the_stack_with_no_layer": -0.955}, "r2SCAN": {"vacuum_step_hafnia_less_silica_eV": -1.635, "slab_gap_eV": 3.243, "highest_filled_state_shares": {"O": 0.94, "Si": 0.04, "Hf": 0.0, "Y": 0.0, "Ba": 0.02}, "lowest_empty_state_shares": {"O": 0.39, "Si": 0.0, "Hf": 0.6, "Y": 0.0, "Ba": 0.0}, "threshold_shift_V": 0.24, "largest_force_left_eV_per_angstrom": 0.112, "dopants": {"Ba": {"effective_coordination_number": 4.88, "oxygen_bond_angstrom": 2.683, "share_of_its_oxygens_on_Si": 0.67, "share_of_its_oxygens_on_Hf": 0.48}, "Y": {"effective_coordination_number": 5.39, "oxygen_bond_angstrom": 2.28, "share_of_its_oxygens_on_Si": 0.27, "share_of_its_oxygens_on_Hf": 0.82}}, "Si_O_Si_bridges": 41, "oxygens_on_one_Si": 14, "O_O_bonds": 0}, "structure_from_the_learned_potentials": {"cell_angstrom": [10.5, 10.5, 30.0], "elements": "O O Si O Si O O O O O Si Si O O O O O O O Si O O Si O O O O O Si O O O O Si O Si O Si O O Si O O O Si O O O Si O Si Si Si Si Si O O O O O O O O O Si Si Si Si O Si O Si O O O Hf O O O O O O O Hf Hf O O O O O Hf Hf O O O O O O Hf Hf O O Hf O Hf O O Hf Hf O Hf Hf O O Hf O Hf O O Hf O O O O O O Hf O Hf O O Hf O O O Hf O Hf Hf O O Hf Hf O Y Ba O O O Ba O O O Y Ba Ba Ba O O O Ba", "tags": "11101100100001111100010011001010101110101001101101000000001100000111111121221212111222211121221111211111122112211222122221212222112211121122211211111111111111111", "positions_angstrom": [[0.352, 10.489, 14.807], [2.302, 4.942, 9.576], [1.364, 0.79, 9.531], [2.556, 7.418, 8.878], [10.14, 1.429, 14.603], [8.354, 10.387, 9.281], [2.048, 0.667, 8.051], [3.734, 3.728, 6.117], [1.255, 9.667, 10.0], [0.396, 8.59, 7.833], [4.088, 7.032, 8.528], [5.14, 9.681, 6.999], [4.251, 5.845, 7.44], [7.136, 2.208, 13.541], [2.209, 2.956, 18.767], [8.495, 3.941, 12.299], [0.262, 7.339, 10.152], [0.383, 5.906, 12.307], [7.866, 5.01, 7.728], [4.957, 4.532, 6.802], [5.914, 10.472, 8.2], [10.329, 1.442, 9.419], [1.022, 4.642, 8.691], [4.654, 8.32, 7.738], [4.459, 8.997, 15.041], [6.28, 9.176, 10.393], [7.579, 8.41, 8.029], [7.849, 2.363, 8.468], [8.345, 2.33, 12.456], [9.134, 9.117, 5.957], [8.679, 1.299, 15.495], [1.551, 3.405, 7.779], [7.008, 4.157, 10.1], [1.189, 8.236, 9.181], [7.97, 8.596, 12.333], [10.256, 5.926, 10.852], [5.915, 10.092, 12.973], [7.139, 3.821, 8.548], [5.259, 7.773, 12.259], [9.204, 5.132, 5.585], [4.956, 6.343, 11.56], [6.347, 9.361, 5.923], [3.873, 10.435, 6.325], [3.745, 5.465, 12.069], [5.801, 9.77, 14.557], [7.524, 7.031, 5.842], [8.627, 6.146, 10.922], [2.237, 1.574, 10.566], [2.306, 0.413, 6.467], [6.3, 5.504, 12.028], [7.704, 5.474, 6.18], [7.001, 9.549, 9.023], [0.225, 5.644, 5.973], [2.143, 3.384, 6.237], [7.676, 8.526, 6.404], [5.615, 3.677, 8.019], [6.231, 4.824, 5.773], [2.024, 1.841, 5.734], [4.881, 6.577, 9.894], [8.087, 1.752, 10.98], [0.423, 7.21, 5.517], [0.58, 5.734, 7.567], [1.295, 9.807, 5.802], [1.266, 4.502, 5.408], [0.193, 8.676, 6.242], [6.455, 8.874, 11.992], [7.642, 4.973, 11.361], [8.714, 1.429, 9.513], [10.3, 4.636, 9.793], [7.162, 1.834, 15.123], [0.22, 2.914, 14.757], [2.247, 2.629, 17.103], [9.132, 6.896, 22.757], [5.459, 0.197, 18.898], [7.382, 9.649, 24.53], [5.635, 8.36, 24.151], [3.865, 0.304, 20.94], [2.137, 4.377, 22.567], [5.932, 7.816, 19.58], [3.886, 1.966, 24.589], [9.195, 5.47, 18.875], [7.378, 2.999, 20.6], [5.445, 5.351, 18.727], [9.139, 3.118, 24.155], [0.384, 0.533, 23.056], [5.64, 4.368, 22.57], [0.388, 1.967, 24.584], [3.859, 3.001, 20.682], [0.364, 0.316, 20.891], [6.907, 8.69, 15.098], [9.133, 8.361, 24.149], [9.248, 9.52, 20.438], [3.88, 9.651, 24.525], [7.384, 7.209, 24.577], [0.427, 3.001, 20.593], [0.853, 1.81, 17.078], [2.18, 5.628, 18.969], [9.32, 0.215, 18.784], [7.384, 5.778, 23.051], [5.551, 7.279, 15.909], [2.659, 3.927, 16.277], [4.981, 5.534, 15.354], [5.496, 9.501, 20.498], [0.387, 5.509, 20.886], [2.082, 9.415, 20.443], [3.881, 7.211, 24.577], [3.884, 4.406, 24.523], [2.136, 4.25, 20.464], [0.354, 1.599, 19.108], [0.38, 9.652, 24.521], [3.883, 5.78, 23.051], [7.366, 6.57, 18.95], [7.216, 6.685, 16.963], [7.388, 1.964, 24.592], [3.885, 0.533, 23.063], [0.386, 4.407, 24.518], [3.875, 6.91, 19.216], [5.638, 9.619, 22.572], [2.135, 6.899, 22.753], [5.639, 3.115, 24.157], [2.137, 1.647, 22.768], [8.66, 8.088, 19.173], [5.634, 6.893, 22.76], [2.151, 8.138, 18.823], [2.132, 9.623, 22.567], [9.136, 4.372, 22.567], [2.137, 3.118, 24.153], [5.637, 1.644, 22.775], [3.908, 1.537, 19.232], [5.511, 2.801, 18.76], [9.135, 1.647, 22.771], [7.386, 0.53, 23.064], [0.357, 8.272, 20.54], [6.058, 0.672, 15.376], [7.386, 10.482, 20.817], [2.133, 8.363, 24.146], [3.928, 5.533, 20.906], [5.604, 4.125, 20.425], [0.383, 5.782, 23.045], [7.389, 4.405, 24.525], [9.128, 9.622, 22.57], [9.159, 4.13, 20.411], [0.47, 6.833, 19.005], [0.385, 7.211, 24.573], [4.942, 3.976, 16.809], [10.244, 9.154, 12.313], [0.134, 7.134, 17.114], [3.599, 1.695, 17.097], [9.575, 1.417, 13.01], [9.021, 9.004, 16.503], [7.346, 5.531, 20.811], [3.789, 8.307, 20.705], [6.857, 3.054, 16.131], [7.364, 1.546, 19.009], [2.056, 4.855, 13.77], [9.339, 4.373, 16.438], [3.923, 3.364, 10.301], [9.207, 2.831, 18.714], [2.137, 0.339, 18.997], [4.293, 7.568, 17.372], [2.481, 9.565, 16.558]]}, "structure_after_r2SCAN": {"cell_angstrom": [10.5, 10.5, 30.0], "elements": "O O Si O Si O O O O O Si Si O O O O O O O Si O O Si O O O O O Si O O O O Si O Si O Si O O Si O O O Si O O O Si O Si Si Si Si Si O O O O O O O O O Si Si Si Si O Si O Si O O O Hf O O O O O O O Hf Hf O O O O O Hf Hf O O O O O O Hf Hf O O Hf O Hf O O Hf Hf O Hf Hf O O Hf O Hf O O Hf O O O O O O Hf O Hf O O Hf O O O Hf O Hf Hf O O Hf Hf O Y Ba O O O Ba O O O Y Ba Ba Ba O O O Ba", "tags": "11101100100001111100010011001010101110101001101101000000001100000111111121221212111222211121221111211111122112211222122221212222112211121122211211111111111111111", "positions_angstrom": [[0.023, 10.616, 14.952], [2.286, 4.956, 9.588], [1.354, 0.784, 9.531], [2.556, 7.418, 8.878], [9.849, 1.549, 14.639], [8.347, 10.382, 9.321], [2.048, 0.667, 8.051], [3.734, 3.728, 6.117], [1.242, 9.669, 10.0], [0.396, 8.59, 7.833], [4.088, 7.032, 8.528], [5.14, 9.681, 6.999], [4.251, 5.845, 7.44], [6.908, 2.35, 13.435], [1.782, 3.197, 18.782], [8.448, 3.988, 12.26], [0.24, 7.352, 10.133], [0.294, 5.975, 12.301], [7.866, 5.01, 7.728], [4.957, 4.532, 6.802], [5.914, 10.472, 8.2], [10.314, 1.436, 9.437], [1.022, 4.642, 8.691], [4.654, 8.32, 7.738], [4.068, 9.22, 14.937], [6.263, 9.166, 10.384], [7.579, 8.41, 8.029], [7.849, 2.363, 8.468], [8.189, 2.394, 12.42], [9.134, 9.117, 5.957], [8.352, 1.552, 15.485], [1.551, 3.405, 7.779], [6.976, 4.202, 10.088], [1.189, 8.236, 9.181], [7.784, 8.668, 12.463], [10.221, 5.948, 10.82], [5.657, 10.176, 12.872], [7.139, 3.821, 8.548], [5.099, 7.809, 12.24], [9.204, 5.132, 5.585], [4.911, 6.349, 11.55], [6.347, 9.361, 5.923], [3.873, 10.435, 6.325], [3.748, 5.398, 12.035], [5.452, 9.925, 14.462], [7.524, 7.031, 5.842], [8.596, 6.2, 10.864], [2.203, 1.584, 10.574], [2.306, 0.413, 6.467], [6.305, 5.613, 12.038], [7.704, 5.474, 6.18], [7.001, 9.549, 9.023], [0.225, 5.644, 5.973], [2.143, 3.384, 6.237], [7.676, 8.526, 6.404], [5.615, 3.677, 8.019], [6.231, 4.824, 5.773], [2.024, 1.841, 5.734], [4.88, 6.582, 9.889], [8.012, 1.774, 10.953], [0.423, 7.21, 5.517], [0.58, 5.734, 7.567], [1.295, 9.807, 5.802], [1.266, 4.502, 5.408], [0.193, 8.676, 6.242], [6.295, 8.917, 11.999], [7.605, 5.042, 11.331], [8.701, 1.433, 9.518], [10.287, 4.641, 9.788], [6.832, 2.031, 15.033], [-0.012, 3.014, 14.688], [1.786, 2.89, 17.122], [8.617, 7.113, 22.752], [4.947, 0.4, 18.887], [6.868, 9.865, 24.525], [5.12, 8.576, 24.146], [3.356, 0.527, 20.934], [1.622, 4.593, 22.562], [5.447, 8.029, 19.594], [3.371, 2.183, 24.584], [8.682, 5.662, 18.866], [6.865, 3.212, 20.615], [4.954, 5.563, 18.716], [8.624, 3.334, 24.15], [-0.131, 0.749, 23.051], [5.125, 4.584, 22.565], [-0.127, 2.183, 24.579], [3.377, 3.218, 20.704], [-0.152, 0.542, 20.893], [6.498, 8.831, 15.064], [8.618, 8.577, 24.144], [8.743, 9.734, 20.434], [3.365, 9.867, 24.52], [6.869, 7.425, 24.572], [-0.06, 3.231, 20.58], [0.328, 2.18, 17.117], [1.668, 5.856, 18.975], [8.829, 0.418, 18.779], [6.869, 5.994, 23.046], [5.08, 7.484, 15.869], [2.243, 4.181, 16.31], [4.498, 5.738, 15.322], [4.991, 9.712, 20.49], [-0.13, 5.733, 20.882], [1.578, 9.641, 20.426], [3.366, 7.427, 24.572], [3.369, 4.622, 24.518], [1.648, 4.479, 20.461], [-0.156, 1.824, 19.116], [-0.135, 9.868, 24.516], [3.368, 5.996, 23.046], [6.869, 6.777, 18.928], [6.704, 6.9, 16.959], [6.873, 2.181, 24.587], [3.37, 0.749, 23.058], [-0.129, 4.624, 24.513], [3.372, 7.135, 19.185], [5.123, 9.835, 22.567], [1.62, 7.115, 22.748], [5.124, 3.331, 24.152], [1.622, 1.863, 22.764], [8.184, 8.277, 19.188], [5.119, 7.109, 22.755], [1.645, 8.365, 18.807], [1.617, 9.839, 22.562], [8.622, 4.588, 22.562], [1.622, 3.335, 24.148], [5.122, 1.86, 22.77], [3.414, 1.763, 19.239], [5.026, 3.016, 18.75], [8.62, 1.864, 22.766], [6.871, 0.746, 23.059], [-0.136, 8.504, 20.548], [5.738, 0.848, 15.24], [6.879, 10.701, 20.813], [1.618, 8.579, 24.141], [3.427, 5.763, 20.893], [5.105, 4.348, 20.42], [-0.132, 5.998, 23.04], [6.874, 4.621, 24.52], [8.613, 9.838, 22.565], [8.647, 4.346, 20.41], [-0.049, 7.055, 19.018], [-0.13, 7.428, 24.568], [4.534, 4.185, 16.776], [10.066, 9.215, 12.226], [-0.379, 7.286, 17.126], [3.092, 1.896, 17.085], [9.338, 1.429, 13.046], [8.575, 9.178, 16.48], [6.838, 5.748, 20.809], [3.284, 8.532, 20.675], [6.436, 3.248, 16.015], [6.862, 1.748, 19.026], [1.934, 4.744, 13.64], [9.059, 4.475, 16.416], [3.908, 3.345, 10.28], [8.684, 3.036, 18.74], [1.626, 0.579, 18.989], [3.83, 7.8, 17.344], [2.107, 9.803, 16.54]]}, "run_times": ["melt and quench of 2 cells with the learned potential PET-MAD, 64 runs (161 atoms): 1,936 to 6,638 s each on 4 vCPUs (AMD EPYC, Intel Xeon).", "r²SCAN relaxation, 128 runs (161 atoms): 107 to 960 s each on 16 vCPUs (AMD EPYC, Intel Xeon).", "HSE06 single point, 4 runs (161 atoms): 423 to 945 s each on 16 vCPUs (AMD EPYC, Intel Xeon)."]}